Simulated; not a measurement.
{"material": "amorphous Hf₀.₈Sc₀.₂O₁.₉ on InGaSb₂", "family": "amorphous insulators on silicon, germanium and other cubic channels", "design": {"channel": "InGaSb2", "host": "Hf", "guest": "Sc", "share": 0.2, "nitrogen": 0}, "what": "one periodic stack of amorphous Hf₀.₈Sc₀.₂O₁.₉ and InGaSb₂(001), with two interfaces", "formula": "Ga24Hf48In24Sc12O126Sb40", "method": "A stack is periodic, with two abrupt interfaces on InGaSb₂(001), and has no native oxide, interlayer, hydrogen or fixed charge. Both of the channel's faces end in Ga and In. The insulator has just enough extra anions to take the electrons of the faces' cut bonds. The channel is an unstrained, ordered cell of eight atoms, and not a random alloy. The insulator was melted and quenched between the faces by the learned potential PET-MAD, with every mass set to 25 u, under restraints that keep the channel whole, its back bonds free of anions, the anions apart and the film unpolarised. Then r²SCAN relaxed it for up to about eight steps at one k-point, with the channel's inner planes held, and lined up the two sides by the potentials at their atoms. The insulator's edges are medians over 6 cells of the glass alone, which PET-MAD quenched and r²SCAN relaxed. They are from PBE0 with 1/ε∞ of exact exchange, in one snapshot of PET-MAD's zero-point and 300 K vibrations. The channel's edges are HSE06's at r²SCAN's lattice, with the valence edge raised as spin–orbit coupling raises r²SCAN's. The code is our DFT code, but for the channel's lattice and spin–orbit shift and the glass's ε∞, which are VASP's.", "check_against_measurements": {"summary": "This method failed its check, against internal photoemission from one group on 12 channels and photoemission from seven groups on silicon. Between channels, a change in the insulator's conduction edge over the channel's valence edge was 0.68 eV off (root mean square), where 0.5 was allowed and predicting no change gives 0.70. A change of insulator was 0.69 eV off for electrons, against 0.64, and 0.87 for holes, against 0.92. Without silica, both were about twice as far off as predicting no change. Against internal photoemission, the conduction edges of insulators other than silica lay 0.5 eV too low on silicon, on average, and 0.5 eV too high on germanium. Barriers for holes were 0.7 eV too high on average, and Al₂O₃'s and HfO₂'s on silicon 0.9 to 2.3 eV too high. Nine of the alloy channels weren't compared, SiGe among them. The channel's gap, which the barrier for electrons subtracts, is unchecked, as are the density, the permittivity and the bonds.", "properties": {}}, "caveats": ["The potential feels no long-range field, and it sets where the ions near the interface end up, and so the interface's dipole. Melting eight pairs again in r²SCAN moved their mean barriers by up to 0.7 eV, and the standard errors leave that out.", "A stack has a gap if r²SCAN gives it over 0.3 eV at its one k-point. The others are averaged in, and the mean is unsound if they are the majority.", "By our own rule, a cell is partly crystallised if its cations' strongest Bragg peak is over half a perfect crystal's. Glassy ones have 0.15 to 0.4 of it, and some lie between.", "The hybrid's gaps of these glasses can miss those of real films by about 2 eV either way. Silica's is 9.9 eV against a measured 8.9 (Afanas'ev and Stesmans, 2000)."], "caution": "Some of these results are doubtful; see the notes after them.", "this_stack": {"electron_barrier_ev": 2.687, "hole_barrier_ev": 3.429, "r2scan_gap_at_one_k_point_ev": 0.987}, "mean_of_all_stacks": {"electron_barrier_ev": 2.948, "hole_barrier_ev": 3.164, "percent_with_a_gap": 100.0}, "partly_crystallised": false, "strongest_bragg_peak_of_the_cations": 0.202, "mean_atom_of_the_channel_faces": {"bonds_to_insulator_anions": 2.0, "bonds_to_insulator_cations": 0.062, "bonds_along_the_face": 0.0, "share_with_under_four_bonds": 0.062}, "largest_force_left_ev_angstrom": 0.112, "quench_ps": 13.8, "structure_from_learned_potential": {"lattice_angstrom": [[12.697, 0.0, 0.0], [0.0, 12.697, 0.0], [0.0, 0.0, 33.858]], "sites_fractional": [["Ga", 0.0359, 0.0014, 0.4695], ["In", 0.2163, 0.1931, 0.465], ["Ga", 0.959, 0.458, 0.4738], ["In", 0.3088, 0.8073, 0.4765], ["Ga", 0.4997, 0.0046, 0.4596], ["In", 0.7788, 0.2642, 0.4773], ["Ga", 0.4798, 0.456, 0.47], ["In", 0.7514, 0.7453, 0.4633], ["Sb", 0.1053, 0.3619, 0.4272], ["Sb", 0.374, 0.117, 0.4147], ["Sb", 0.1294, 0.8608, 0.4241], ["Sb", 0.3909, 0.6271, 0.4317], ["Sb", 0.6237, 0.3602, 0.4252], ["Sb", 0.8979, 0.1264, 0.4268], ["Sb", 0.6247, 0.8792, 0.4187], ["Sb", 0.8902, 0.6147, 0.4225], ["Ga", 0.9983, 0.249, 0.3753], ["In", 0.2409, 0.9901, 0.3722], ["Ga", 0.0007, 0.7439, 0.3759], ["In", 0.2482, 0.4997, 0.3816], ["Ga", 0.5004, 0.2499, 0.3754], ["In", 0.7607, 0.0097, 0.3761], ["Ga", 0.5006, 0.7467, 0.3772], ["In", 0.7458, 0.4977, 0.3769], ["Sb", 0.1164, 0.125, 0.3281], ["Sb", 0.3836, 0.375, 0.3281], ["Sb", 0.1164, 0.625, 0.3281], ["Sb", 0.3836, 0.875, 0.3281], ["Sb", 0.6164, 0.125, 0.3281], ["Sb", 0.8836, 0.375, 0.3281], ["Sb", 0.6164, 0.625, 0.3281], ["Sb", 0.8836, 0.875, 0.3281], ["Ga", 0.0, 0.0, 0.2813], ["In", 0.25, 0.25, 0.2813], ["Ga", 0.0, 0.5, 0.2813], ["In", 0.25, 0.75, 0.2813], ["Ga", 0.5, 0.0, 0.2813], ["In", 0.75, 0.25, 0.2813], ["Ga", 0.5, 0.5, 0.2813], ["In", 0.75, 0.75, 0.2813], ["Sb", 0.1164, 0.375, 0.2344], ["Sb", 0.3836, 0.125, 0.2344], ["Sb", 0.1164, 0.875, 0.2344], ["Sb", 0.3836, 0.625, 0.2344], ["Sb", 0.6164, 0.375, 0.2344], ["Sb", 0.8836, 0.125, 0.2344], ["Sb", 0.6164, 0.875, 0.2344], ["Sb", 0.8836, 0.625, 0.2344], ["Ga", 0.0, 0.25, 0.1875], ["In", 0.25, 0.0, 0.1875], ["Ga", 0.0, 0.75, 0.1875], ["In", 0.25, 0.5, 0.1875], ["Ga", 0.5, 0.25, 0.1875], ["In", 0.75, 0.0, 0.1875], ["Ga", 0.5, 0.75, 0.1875], ["In", 0.75, 0.5, 0.1875], ["Sb", 0.1164, 0.125, 0.1406], ["Sb", 0.3836, 0.375, 0.1406], ["Sb", 0.1164, 0.625, 0.1406], ["Sb", 0.3836, 0.875, 0.1406], ["Sb", 0.6164, 0.125, 0.1406], ["Sb", 0.8836, 0.375, 0.1406], ["Sb", 0.6164, 0.625, 0.1406], ["Sb", 0.8836, 0.875, 0.1406], ["Ga", 0.0023, 0.9974, 0.0937], ["In", 0.2561, 0.2449, 0.0915], ["Ga", 0.0105, 0.4904, 0.095], ["In", 0.2531, 0.745, 0.0903], ["Ga", 0.4908, 0.0077, 0.0934], ["In", 0.7553, 0.2415, 0.0913], ["Ga", 0.4964, 0.4989, 0.0954], ["In", 0.7553, 0.7438, 0.0948], ["Sb", 0.1296, 0.378, 0.0454], ["Sb", 0.3737, 0.1164, 0.0381], ["Sb", 0.1081, 0.876, 0.043], ["Sb", 0.4031, 0.6285, 0.0477], ["Sb", 0.6109, 0.3692, 0.048], ["Sb", 0.8916, 0.116, 0.0425], ["Sb", 0.6062, 0.8689, 0.0533], ["Sb", 0.8948, 0.6164, 0.0514], ["Ga", 0.0169, 0.2492, 0.9993], ["In", 0.203, 0.0204, 0.9877], ["Ga", 0.9737, 0.7545, 0.9992], ["In", 0.2776, 0.5012, 0.0001], ["Ga", 0.4738, 0.2763, 0.9998], ["In", 0.7775, 0.9382, 0.0117], ["Ga", 0.5364, 0.7561, 0.9928], ["In", 0.7334, 0.5176, 0.0097], ["O", 0.931, 0.6675, 0.8429], ["Hf", 0.3069, 0.7355, 0.9418], ["Sc", 0.1157, 0.1973, 0.9112], ["Sc", 0.5003, 0.706, 0.6123], ["Hf", 0.2507, 0.0384, 0.5483], ["O", 0.4942, 0.4319, 0.5262], ["O", 0.0345, 0.1486, 0.7366], ["Hf", 0.9475, 0.5452, 0.6542], ["Sc", 0.0095, 0.5485, 0.7451], ["O", 0.3645, 0.3565, 0.7993], ["O", 0.7202, 0.4517, 0.7562], ["Hf", 0.601, 0.2872, 0.8976], ["Hf", 0.5326, 0.4122, 0.5838], ["Hf", 0.2163, 0.4148, 0.7967], ["O", 0.36, 0.3608, 0.9814], ["O", 0.8583, 0.3899, 0.5024], ["Hf", 0.6289, 0.8734, 0.7534], ["O", 0.577, 0.2312, 0.6824], ["O", 0.0065, 0.95, 0.7859], ["O", 0.479, 0.2513, 0.5594], ["O", 0.4401, 0.0631, 0.6563], ["O", 0.4452, 0.8984, 0.4934], ["Hf", 0.8436, 0.9928, 0.6512], ["O", 0.2541, 0.6955, 0.711], ["O", 0.6591, 0.6796, 0.8909], ["Hf", 0.4538, 0.3401, 0.6871], ["Hf", 0.2654, 0.5297, 0.7011], ["Sc", 0.964, 0.7729, 0.7947], ["Hf", 0.1997, 0.9319, 0.8812], ["O", 0.3049, 0.9164, 0.747], ["O", 0.8625, 0.0611, 0.712], ["O", 0.5278, 0.0087, 0.7191], ["O", 0.2991, 0.1609, 0.9142], ["Sc", 0.6313, 0.125, 0.726], ["Sc", 0.2965, 0.7707, 0.6603], ["O", 0.6687, 0.6228, 0.491], ["O", 0.5125, 0.5683, 0.833], ["Hf", 0.1696, 0.4703, 0.8872], ["Sc", 0.1816, 0.0126, 0.6431], ["O", 0.2305, 0.1175, 0.6907], ["O", 0.3164, 0.0151, 0.8559], ["Hf", 0.573, 0.9544, 0.6575], ["O", 0.5619, 0.6426, 0.7495], ["Hf", 0.0024, 0.7263, 0.8954], ["O", 0.2647, 0.1198, 0.6032], ["O", 0.1827, 0.3416, 0.9254], ["Hf", 0.5037, 0.8955, 0.5517], ["O", 0.2775, 0.192, 0.5243], ["O", 0.0911, 0.0525, 0.8791], ["Hf", 0.2242, 0.694, 0.8365], ["Hf", 0.6948, 0.6544, 0.5443], ["Hf", 0.4855, 0.7035, 0.8009], ["O", 0.8112, 0.4677, 0.6388], ["Sc", 0.0211, 0.7748, 0.6752], ["O", 0.5437, 0.1178, 0.4875], ["O", 0.0788, 0.84, 0.7267], ["O", 0.6011, 0.1284, 0.8862], ["O", 0.4182, 0.4978, 0.7075], ["O", 0.4131, 0.0345, 0.5617], ["O", 0.2652, 0.8684, 0.5333], ["O", 0.4539, 0.813, 0.8435], ["O", 0.1524, 0.0561, 0.4967], ["Hf", 0.1635, 0.2511, 0.7088], ["O", 0.7551, 0.7816, 0.7363], ["Hf", 0.1796, 0.7949, 0.5775], ["O", 0.0161, 0.5106, 0.6038], ["Hf", 0.5322, 0.8278, 0.8973], ["O", 0.4505, 0.544, 0.6012], ["Hf", 0.2132, 0.7919, 0.755], ["O", 0.4383, 0.7114, 0.9153], ["O", 0.5057, 0.2529, 0.9455], ["Hf", 0.689, 0.2088, 0.6403], ["O", 0.6216, 0.8148, 0.9499], ["Hf", 0.854, 0.206, 0.8669], ["Hf", 0.3593, 0.3261, 0.5272], ["O", 0.0184, 0.7688, 0.5598], ["O", 0.143, 0.3624, 0.845], ["O", 0.8049, 0.5443, 0.954], ["O", 0.3322, 0.4388, 0.8917], ["O", 0.5008, 0.873, 0.6129], ["O", 0.991, 0.4739, 0.8919], ["O", 0.8928, 0.9584, 0.5972], ["Hf", 0.3456, 0.3092, 0.9247], ["Hf", 0.7306, 0.6346, 0.7642], ["Hf", 0.9989, 0.9929, 0.727], ["O", 0.9992, 0.451, 0.7941], ["Sc", 0.7868, 0.4425, 0.5817], ["O", 0.6523, 0.5156, 0.5719], ["Hf", 0.4347, 0.0919, 0.8853], ["O", 0.6011, 0.8343, 0.6952], ["Hf", 0.7158, 0.3213, 0.7935], ["O", 0.257, 0.5347, 0.8344], ["Hf", 0.7494, 0.4419, 0.6969], ["O", 0.8653, 0.8652, 0.8266], ["Hf", 0.3775, 0.9426, 0.8047], ["O", 0.8619, 0.3401, 0.8281], ["Sc", 0.7597, 0.7748, 0.8523], ["O", 0.2365, 0.86, 0.8168], ["O", 0.6375, 0.6446, 0.989], ["O", 0.8912, 0.8679, 0.6862], ["O", 0.7306, 0.1851, 0.8265], ["O", 0.5907, 0.4458, 0.6794], ["O", 0.485, 0.8502, 0.7723], ["O", 0.9699, 0.1567, 0.8252], ["O", 0.6219, 0.3739, 0.8368], ["O", 0.8467, 0.1577, 0.6415], ["O", 0.4375, 0.3124, 0.6295], ["Hf", 0.5469, 0.6008, 0.6923], ["O", 0.1116, 0.7066, 0.793], ["O", 0.1423, 0.7913, 0.6364], ["Hf", 0.5986, 0.1334, 0.541], ["O", 0.0381, 0.287, 0.6787], ["O", 0.1742, 0.5067, 0.7492], ["Hf", 0.3611, 0.041, 0.7122], ["O", 0.7258, 0.2074, 0.5301], ["O", 0.9264, 0.3459, 0.9776], ["O", 0.4334, 0.6893, 0.6675], ["O", 0.5959, 0.2376, 0.7675], ["O", 0.7862, 0.7834, 0.5274], ["O", 0.8637, 0.2688, 0.7543], ["O", 0.1412, 0.2959, 0.7664], ["O", 0.834, 0.7997, 0.9849], ["Hf", 0.2893, 0.5594, 0.5923], ["O", 0.8433, 0.5854, 0.5601], ["O", 0.0502, 0.8575, 0.8674], ["O", 0.2487, 0.7767, 0.8868], ["O", 0.0996, 0.1531, 0.9682], ["O", 0.8337, 0.0479, 0.868], ["O", 0.3939, 0.7816, 0.9874], ["O", 0.7541, 0.57, 0.8196], ["Hf", 0.9028, 0.5103, 0.8399], ["O", 0.4061, 0.2228, 0.7241], ["O", 0.0349, 0.7258, 0.952], ["O", 0.6607, 0.8957, 0.8651], ["O", 0.8979, 0.6496, 0.7646], ["O", 0.6267, 0.9756, 0.5434], ["O", 0.3619, 0.0833, 0.7738], ["O", 0.5008, 0.0477, 0.8293], ["O", 0.0354, 0.535, 0.5083], ["O", 0.5884, 0.1189, 0.6049], ["O", 0.5558, 0.4427, 0.9008], ["Hf", 0.6479, 0.5332, 0.8661], ["O", 0.7215, 0.6049, 0.703], ["O", 0.3239, 0.7297, 0.5995], ["O", 0.7915, 0.4805, 0.8823], ["O", 0.6587, 0.7525, 0.8011], ["O", 0.8474, 0.7563, 0.905], ["O", 0.9684, 0.2598, 0.9031], ["O", 0.7225, 0.8876, 0.6388], ["O", 0.63, 0.6745, 0.6434], ["O", 0.0491, 0.6209, 0.6923], ["Sc", 0.4382, 0.4282, 0.8491], ["Hf", 0.7507, 0.7596, 0.6748], ["O", 0.2491, 0.5899, 0.9489], ["O", 0.2689, 0.3642, 0.6934], ["O", 0.7607, 0.2896, 0.9086], ["O", 0.6893, 0.0609, 0.6723], ["O", 0.887, 0.6889, 0.6493], ["O", 0.9449, 0.9532, 0.5061], ["Hf", 0.9672, 0.9914, 0.8416], ["O", 0.1182, 0.6244, 0.8759], ["O", 0.2932, 0.9249, 0.6708], ["O", 0.4463, 0.2677, 0.8716], ["Hf", 0.0066, 0.6024, 0.557], ["O", 0.4657, 0.9605, 0.9129], ["Hf", 0.9013, 0.8733, 0.5503], ["O", 0.2906, 0.4227, 0.5637], ["Hf", 0.8795, 0.4031, 0.9268], ["Hf", 0.4206, 0.1524, 0.609], ["Hf", 0.9076, 0.2122, 0.6974], ["O", 0.3581, 0.3697, 0.472], ["Hf", 0.987, 0.2796, 0.7891], ["O", 0.5609, 0.7408, 0.5563], ["Hf", 0.6626, 0.0412, 0.839], ["O", 0.2273, 0.9191, 0.9393], ["O", 0.1713, 0.6367, 0.5626], ["Sc", 0.4377, 0.2179, 0.7813], ["O", 0.2356, 0.5521, 0.645], ["O", 0.6761, 0.0098, 0.7774], ["Hf", 0.7412, 0.7032, 0.9461], ["O", 0.9112, 0.4702, 0.7072], ["O", 0.3307, 0.6932, 0.7885], ["O", 0.7658, 0.2868, 0.6888], ["O", 0.6684, 0.3311, 0.6017], ["O", 0.0397, 0.0052, 0.6686], ["O", 0.1545, 0.9579, 0.5855]]}, "structure_after_r2scan": {"lattice_angstrom": [[12.697, 0.0, 0.0], [0.0, 12.697, 0.0], [0.0, 0.0, 33.858]], "sites_fractional": [["Ga", 0.0366, 0.0105, 0.4676], ["In", 0.2168, 0.2032, 0.4634], ["Ga", 0.9578, 0.4687, 0.472], ["In", 0.3087, 0.8173, 0.4749], ["Ga", 0.4987, 0.0136, 0.4582], ["In", 0.7819, 0.2732, 0.4766], ["Ga", 0.4818, 0.4659, 0.4676], ["In", 0.749, 0.7516, 0.4607], ["Sb", 0.1049, 0.3686, 0.4265], ["Sb", 0.3722, 0.1244, 0.4138], ["Sb", 0.1281, 0.8629, 0.4244], ["Sb", 0.3922, 0.6359, 0.4314], ["Sb", 0.624, 0.3632, 0.4249], ["Sb", 0.8991, 0.1342, 0.4263], ["Sb", 0.6233, 0.8862, 0.4176], ["Sb", 0.8886, 0.6212, 0.4212], ["Ga", 0.0013, 0.2525, 0.3743], ["In", 0.2416, 0.9907, 0.3723], ["Ga", 0.0021, 0.7467, 0.3746], ["In", 0.2513, 0.5042, 0.382], ["Ga", 0.5028, 0.2525, 0.3746], ["In", 0.7638, 0.0132, 0.3758], ["Ga", 0.5019, 0.7502, 0.3762], ["In", 0.7459, 0.4988, 0.3764], ["Sb", 0.1164, 0.125, 0.3281], ["Sb", 0.3836, 0.375, 0.3281], ["Sb", 0.1164, 0.625, 0.3281], ["Sb", 0.3836, 0.875, 0.3281], ["Sb", 0.6164, 0.125, 0.3281], ["Sb", 0.8836, 0.375, 0.3281], ["Sb", 0.6164, 0.625, 0.3281], ["Sb", 0.8836, 0.875, 0.3281], ["Ga", 0.0, 0.0, 0.2813], ["In", 0.25, 0.25, 0.2813], ["Ga", 0.0, 0.5, 0.2813], ["In", 0.25, 0.75, 0.2813], ["Ga", 0.5, 0.0, 0.2813], ["In", 0.75, 0.25, 0.2813], ["Ga", 0.5, 0.5, 0.2813], ["In", 0.75, 0.75, 0.2813], ["Sb", 0.1164, 0.375, 0.2344], ["Sb", 0.3836, 0.125, 0.2344], ["Sb", 0.1164, 0.875, 0.2344], ["Sb", 0.3836, 0.625, 0.2344], ["Sb", 0.6164, 0.375, 0.2344], ["Sb", 0.8836, 0.125, 0.2344], ["Sb", 0.6164, 0.875, 0.2344], ["Sb", 0.8836, 0.625, 0.2344], ["Ga", 0.0, 0.25, 0.1875], ["In", 0.25, 0.0, 0.1875], ["Ga", 0.0, 0.75, 0.1875], ["In", 0.25, 0.5, 0.1875], ["Ga", 0.5, 0.25, 0.1875], ["In", 0.75, 0.0, 0.1875], ["Ga", 0.5, 0.75, 0.1875], ["In", 0.75, 0.5, 0.1875], ["Sb", 0.1164, 0.125, 0.1406], ["Sb", 0.3836, 0.375, 0.1406], ["Sb", 0.1164, 0.625, 0.1406], ["Sb", 0.3836, 0.875, 0.1406], ["Sb", 0.6164, 0.125, 0.1406], ["Sb", 0.8836, 0.375, 0.1406], ["Sb", 0.6164, 0.625, 0.1406], ["Sb", 0.8836, 0.875, 0.1406], ["Ga", 0.0007, 0.9996, 0.0928], ["In", 0.251, 0.2501, 0.0908], ["Ga", 0.0056, 0.495, 0.0946], ["In", 0.2492, 0.7504, 0.0902], ["Ga", 0.4895, 0.0102, 0.0928], ["In", 0.7512, 0.245, 0.091], ["Ga", 0.4956, 0.5002, 0.0956], ["In", 0.7527, 0.748, 0.0951], ["Sb", 0.124, 0.3851, 0.0444], ["Sb", 0.3707, 0.1234, 0.0368], ["Sb", 0.1072, 0.8814, 0.0405], ["Sb", 0.4043, 0.6354, 0.0495], ["Sb", 0.6071, 0.3744, 0.0462], ["Sb", 0.8892, 0.1222, 0.0422], ["Sb", 0.6041, 0.8723, 0.0528], ["Sb", 0.89, 0.6219, 0.05], ["Ga", 0.0076, 0.2583, 0.9988], ["In", 0.2025, 0.033, 0.986], ["Ga", 0.9681, 0.7616, 0.9978], ["In", 0.2724, 0.5144, 0.0022], ["Ga", 0.4632, 0.2876, 0.9988], ["In", 0.7722, 0.9478, 0.0104], ["Ga", 0.5291, 0.7661, 0.9917], ["In", 0.7231, 0.5301, 0.0093], ["O", 0.9273, 0.6793, 0.841], ["Hf", 0.2989, 0.7589, 0.9427], ["Sc", 0.1017, 0.2018, 0.9109], ["Sc", 0.4967, 0.7183, 0.6099], ["Hf", 0.2499, 0.0491, 0.5462], ["O", 0.4952, 0.4425, 0.5237], ["O", 0.0374, 0.1523, 0.7303], ["Hf", 0.9439, 0.5565, 0.6527], ["Sc", 0.0029, 0.5672, 0.744], ["O", 0.359, 0.3663, 0.7975], ["O", 0.7179, 0.4661, 0.7557], ["Hf", 0.5893, 0.302, 0.8964], ["Hf", 0.5307, 0.4252, 0.5813], ["Hf", 0.2135, 0.4248, 0.7915], ["O", 0.3488, 0.3716, 0.9806], ["O", 0.8601, 0.3992, 0.5016], ["Hf", 0.6189, 0.889, 0.7506], ["O", 0.5723, 0.2449, 0.6797], ["O", 0.9977, 0.9621, 0.7841], ["O", 0.4777, 0.2633, 0.5573], ["O", 0.436, 0.0762, 0.6539], ["O", 0.4436, 0.9081, 0.4923], ["Hf", 0.8412, 0.0054, 0.6489], ["O", 0.2511, 0.7077, 0.7086], ["O", 0.6484, 0.6943, 0.8892], ["Hf", 0.4491, 0.3539, 0.6851], ["Hf", 0.2578, 0.5426, 0.6982], ["Sc", 0.9598, 0.7874, 0.7945], ["Hf", 0.1914, 0.9401, 0.8784], ["O", 0.2965, 0.9292, 0.7454], ["O", 0.8585, 0.0724, 0.7103], ["O", 0.5223, 0.0222, 0.7169], ["O", 0.2929, 0.1696, 0.915], ["Sc", 0.6248, 0.1404, 0.7231], ["Sc", 0.293, 0.7839, 0.6578], ["O", 0.6635, 0.6308, 0.4884], ["O", 0.5008, 0.5823, 0.8315], ["Hf", 0.1527, 0.472, 0.8813], ["Sc", 0.1769, 0.0252, 0.6406], ["O", 0.2282, 0.132, 0.6868], ["O", 0.3074, 0.0273, 0.8542], ["Hf", 0.5691, 0.9698, 0.6545], ["O", 0.5543, 0.6555, 0.7476], ["Hf", 0.9975, 0.7367, 0.8935], ["O", 0.2627, 0.1319, 0.6005], ["O", 0.1691, 0.3474, 0.9208], ["Hf", 0.5045, 0.9081, 0.5499], ["O", 0.2785, 0.2035, 0.5224], ["O", 0.0819, 0.0605, 0.8776], ["Hf", 0.2174, 0.7018, 0.8349], ["Hf", 0.6905, 0.6655, 0.5413], ["Hf", 0.4792, 0.7177, 0.7993], ["O", 0.8057, 0.4816, 0.6382], ["Sc", 0.017, 0.7869, 0.6728], ["O", 0.5448, 0.1264, 0.4859], ["O", 0.0744, 0.8492, 0.7248], ["O", 0.59, 0.1445, 0.8836], ["O", 0.4108, 0.5128, 0.7041], ["O", 0.4119, 0.0461, 0.5596], ["O", 0.2603, 0.879, 0.5308], ["O", 0.4475, 0.8264, 0.8419], ["O", 0.1525, 0.0671, 0.4945], ["Hf", 0.1547, 0.2618, 0.7059], ["O", 0.7454, 0.7971, 0.7339], ["Hf", 0.1745, 0.806, 0.5752], ["O", 0.004, 0.5193, 0.6009], ["Hf", 0.5255, 0.841, 0.8964], ["O", 0.448, 0.5565, 0.5989], ["Hf", 0.2093, 0.8019, 0.7532], ["O", 0.4279, 0.729, 0.9145], ["O", 0.498, 0.2695, 0.9447], ["Hf", 0.6869, 0.2227, 0.6387], ["O", 0.6159, 0.8263, 0.9487], ["Hf", 0.8437, 0.2182, 0.8658], ["Hf", 0.3587, 0.3384, 0.5244], ["O", 0.0133, 0.7804, 0.5577], ["O", 0.1265, 0.3706, 0.8375], ["O", 0.7955, 0.5539, 0.9533], ["O", 0.3159, 0.4533, 0.8919], ["O", 0.4973, 0.8856, 0.6107], ["O", 0.9793, 0.4817, 0.8896], ["O", 0.8893, 0.9691, 0.5951], ["Hf", 0.3329, 0.3211, 0.9239], ["Hf", 0.7236, 0.6512, 0.7622], ["Hf", 0.9936, 0.0012, 0.7246], ["O", 0.9839, 0.471, 0.7924], ["Sc", 0.7857, 0.4573, 0.5806], ["O", 0.6499, 0.528, 0.5699], ["Hf", 0.4246, 0.1045, 0.884], ["O", 0.5941, 0.8492, 0.692], ["Hf", 0.708, 0.3349, 0.7924], ["O", 0.2502, 0.5396, 0.8312], ["Hf", 0.7451, 0.4552, 0.696], ["O", 0.8567, 0.878, 0.8254], ["Hf", 0.3696, 0.9567, 0.8028], ["O", 0.8529, 0.3547, 0.8282], ["Sc", 0.7501, 0.7874, 0.8503], ["O", 0.2309, 0.87, 0.8158], ["O", 0.6286, 0.6541, 0.9868], ["O", 0.8853, 0.8791, 0.6841], ["O", 0.7227, 0.1978, 0.8246], ["O", 0.5858, 0.4583, 0.6791], ["O", 0.476, 0.8644, 0.7703], ["O", 0.9617, 0.171, 0.8245], ["O", 0.6154, 0.3876, 0.8352], ["O", 0.8441, 0.1715, 0.6405], ["O", 0.431, 0.3257, 0.6277], ["Hf", 0.5412, 0.6139, 0.6904], ["O", 0.1065, 0.7175, 0.7914], ["O", 0.139, 0.802, 0.6342], ["Hf", 0.5973, 0.1462, 0.5393], ["O", 0.0303, 0.3024, 0.6767], ["O", 0.1682, 0.5215, 0.7473], ["Hf", 0.3552, 0.0536, 0.7098], ["O", 0.7251, 0.2196, 0.5293], ["O", 0.9188, 0.3549, 0.9757], ["O", 0.4291, 0.7027, 0.6649], ["O", 0.5917, 0.2521, 0.7651], ["O", 0.7825, 0.7945, 0.5245], ["O", 0.8663, 0.2815, 0.7539], ["O", 0.1283, 0.3105, 0.7628], ["O", 0.8284, 0.8079, 0.9837], ["Hf", 0.2865, 0.5716, 0.5896], ["O", 0.8387, 0.5983, 0.557], ["O", 0.0409, 0.8674, 0.8642], ["O", 0.234, 0.7842, 0.8859], ["O", 0.0913, 0.1609, 0.9678], ["O", 0.8241, 0.0606, 0.8665], ["O", 0.3917, 0.8071, 0.9864], ["O", 0.744, 0.5911, 0.8188], ["Hf", 0.889, 0.5254, 0.8388], ["O", 0.4045, 0.2352, 0.7221], ["O", 0.0281, 0.7389, 0.95], ["O", 0.653, 0.9098, 0.8635], ["O", 0.8903, 0.6696, 0.7626], ["O", 0.6273, 0.9885, 0.5427], ["O", 0.3537, 0.0965, 0.7712], ["O", 0.4911, 0.0634, 0.827], ["O", 0.0324, 0.5495, 0.5057], ["O", 0.586, 0.1313, 0.6036], ["O", 0.5422, 0.4576, 0.8982], ["Hf", 0.6362, 0.5476, 0.8645], ["O", 0.715, 0.6182, 0.7015], ["O", 0.3199, 0.7408, 0.597], ["O", 0.7792, 0.496, 0.8814], ["O", 0.6494, 0.7683, 0.7987], ["O", 0.8411, 0.7629, 0.9027], ["O", 0.9581, 0.2676, 0.9023], ["O", 0.7189, 0.9016, 0.6366], ["O", 0.6258, 0.6867, 0.6414], ["O", 0.0478, 0.6323, 0.6897], ["Sc", 0.4216, 0.4455, 0.8487], ["Hf", 0.745, 0.7735, 0.6728], ["O", 0.2461, 0.6188, 0.9567], ["O", 0.2626, 0.3765, 0.6936], ["O", 0.7497, 0.3031, 0.9076], ["O", 0.6859, 0.0752, 0.6708], ["O", 0.8826, 0.6997, 0.6481], ["O", 0.9459, 0.9646, 0.5048], ["Hf", 0.9575, 0.0052, 0.8398], ["O", 0.111, 0.6289, 0.8737], ["O", 0.289, 0.938, 0.6688], ["O", 0.4328, 0.2842, 0.8716], ["Hf", 0.0027, 0.6139, 0.5546], ["O", 0.4594, 0.9749, 0.9115], ["Hf", 0.8968, 0.8849, 0.5478], ["O", 0.2896, 0.4374, 0.5597], ["Hf", 0.8674, 0.4149, 0.926], ["Hf", 0.417, 0.1655, 0.6067], ["Hf", 0.9035, 0.2238, 0.6971], ["O", 0.3606, 0.3785, 0.4691], ["Hf", 0.9824, 0.3013, 0.7914], ["O", 0.5588, 0.7535, 0.5542], ["Hf", 0.6529, 0.0548, 0.837], ["O", 0.2209, 0.9304, 0.9371], ["O", 0.1658, 0.6468, 0.5612], ["Sc", 0.4333, 0.2288, 0.7793], ["O", 0.2303, 0.5585, 0.6417], ["O", 0.667, 0.0225, 0.7762], ["Hf", 0.7346, 0.7149, 0.9444], ["O", 0.9051, 0.4873, 0.7064], ["O", 0.3244, 0.7038, 0.7872], ["O", 0.7603, 0.2986, 0.6889], ["O", 0.6664, 0.3447, 0.6002], ["O", 0.0337, 0.0103, 0.6654], ["O", 0.1542, 0.9686, 0.5838]]}, "definitions": "The barrier for holes is the channel's valence edge less the insulator's, and that for electrons is the insulator's conduction edge less the channel's. By our own rule, the glass's valence edge passes over one filled level for every 20 anions, which in oxides usually puts it 0.2 to 0.7 eV under the highest, and with nitrogen can put it further. Its conduction edge passes over up to as many empty levels that are spread over fewer than ten atoms.", "notes_on_the_results": {"caveats": ["The channel has next to no gap in this calculation, and any that the real one has would lower the barrier for electrons."]}, "run_times": ["r²SCAN and HSE06 on the channel's crystal in our DFT code (8 atoms): 296 s on 16 vCPUs (Intel Xeon).", "melt, quench and vibrations of the glass with PET-MAD, 6 runs (87 atoms): 2,039 to 2,196 s each on 4 vCPUs (AMD EPYC).", "r²SCAN relaxation of the glass in our DFT code, 6 runs (87 atoms): 123 to 295 s each on 16 vCPUs (AMD EPYC, Intel Xeon).", "levels of the glass in our DFT code, once with HSE06 and twice with dielectric-dependent PBE0, 6 runs (87 atoms): 292 to 955 s each on 16 vCPUs (AMD EPYC, Intel Xeon).", "melt and quench of the insulator on the channel with PET-MAD, 10 runs (274 atoms): 1,063 to 1,516 s each on 16 vCPUs (AMD EPYC, Intel Xeon).", "r²SCAN relaxation of the stack in our DFT code, 10 runs (274 atoms): 603 to 1,373 s each on 16 vCPUs (AMD EPYC, Intel Xeon)."]}